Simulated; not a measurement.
{"material": "amorphous SiO₂/largely crystalline HfO₂ with an oxide layer of 75% Ta and 25% Li", "family": "dipole layers between amorphous silica and largely crystalline hafnia", "design": {"dopant": "Li", "codopant": "Ta", "share": 75}, "added_cations_1e14_per_cm2": {"Li": 1.81, "Ta": 5.44}, "method": "Learned potentials made this structure. NEP89 quenched the two films, and PET-MAD relaxed them, and then, with every mass set to 25 u, melted the middle of the stack at 5000 K, held it at 3200 K for 4.5 ps, cooled it to 1400 K in 9 ps and then to 100 K, and relaxed it. r²SCAN at 500 eV (PAW, Γ point, dipole correction) then relaxed it for up to 12 steps, towards 0.12 eV/Å. Atoms tagged 0 stayed where the potentials put them, and those tagged 2 moved as one body. The undoped stacks' and crystalline oxides' values were calculated beforehand in the DFT code, with the same PAW files. A threshold shift is the vacuum step of a blank, which is the same stack with a layer of HfO₂, less this stack's.", "check_against_measurements": "This method missed its check: for six elements, differences between mean shifts were 0.32 V off, where 0.25 was allowed and predicting no change gives 0.44. That supports a large change's direction, and not its size. The other quantities are unchecked. No measured shift was compared for Li.", "limits": "There is no silicon channel, gate metal or fixed charge, and the layer was put at the interface by hand. The potentials have no explicit long-range electrostatics. PET-MAD's energies favour large dipoles more than r²SCAN's do, so it probably exaggerates differences between layers. The slab's free faces can set its gap. The melt's height is fixed by an assumed volume for each oxide, which the added thickness mostly repeats.", "note": "This is one small glass. Its step scatters from glass to glass by 0.6 to 1.2 V, depending on the layer, so only the mean of many is a prediction. A state's shares are as the DFT code divides it among the atoms, and another division would give other shares.", "zero_of_the_shifts": "The blank only adds HfO₂ to HfO₂, which should shift nothing, yet its vacuum step lies 0.26 ± 0.05 V from that of the stack with no layer, for an unknown cause. So the zero of these shifts is unsure by about that much, and those from the blank were mostly more negative than the measured ones.", "threshold_shift_of_all_cells_V": {"mean": -0.517, "standard_error": 0.08, "cells": 126, "mean_from_the_stack_with_no_layer": -0.257}, "r2SCAN": {"vacuum_step_hafnia_less_silica_eV": -2.106, "slab_gap_eV": 3.988, "highest_filled_state_shares": {"Si": 0.01, "O": 0.94, "Hf": 0.04, "Li": 0.0, "Ta": 0.01}, "lowest_empty_state_shares": {"Si": 0.0, "O": 0.35, "Hf": 0.08, "Li": 0.0, "Ta": 0.56}, "threshold_shift_V": -0.199, "largest_force_left_eV_per_angstrom": 0.116, "dopants": {"Li": {"effective_coordination_number": 2.93, "oxygen_bond_angstrom": 1.966, "share_of_its_oxygens_on_Si": 0.17, "share_of_its_oxygens_on_Hf": 0.67}, "Ta": {"effective_coordination_number": 4.92, "oxygen_bond_angstrom": 1.932, "share_of_its_oxygens_on_Si": 0.44, "share_of_its_oxygens_on_Hf": 0.41}}, "Si_O_Si_bridges": 40, "oxygens_on_one_Si": 16, "O_O_bonds": 0}, "structure_from_the_learned_potentials": {"cell_angstrom": [10.5, 10.5, 29.0], "elements": "Si O Si Si Si O O Si O O Si O O O O O Si O Si O O O O Si O Si Si O O O O Si O O O Si Si Si O O O Si Si Si Si O Si O O O O O O Si O O Si O O O O O O O O O Si O O Si O O Hf Hf O O O O Hf O Hf O O O O O O O Hf O O O O Hf Hf O O O Hf Hf O O Hf Hf O O O Hf O O O O O O O Hf Hf O Hf O O O O O O O O Hf O Hf O Hf Hf O O Hf O Hf O Hf O Hf Hf O O O Li O O O O O O Ta O Ta O Ta Ta O Ta O Li Ta O O O O", "tags": "000101000001100001110101011000110100001110110110101011000011010011101011212221211122111211212222122122212211221122212211112211121211211221221111111111111111111111111111", "positions_angstrom": [[4.517, 4.554, 6.085], [3.075, 4.313, 6.778], [4.161, 9.939, 6.102], [5.489, 10.131, 10.933], [8.043, 7.101, 6.168], [4.404, 0.512, 10.094], [4.951, 3.144, 5.428], [3.866, 0.668, 8.583], [1.1, 3.578, 8.445], [8.564, 9.489, 8.533], [5.426, 1.963, 6.445], [9.556, 10.442, 10.894], [7.999, 1.434, 12.397], [9.339, 2.092, 8.173], [1.422, 2.11, 6.338], [8.844, 5.83, 5.571], [1.598, 0.598, 6.918], [7.004, 10.327, 10.41], [0.363, 2.868, 13.241], [5.277, 8.558, 10.741], [9.036, 8.365, 6.23], [2.042, 6.238, 12.966], [6.899, 2.22, 7.011], [3.474, 5.411, 16.246], [2.257, 0.732, 8.397], [4.94, 6.996, 10.769], [8.417, 9.58, 10.124], [7.51, 6.721, 7.665], [4.508, 1.939, 7.799], [8.569, 0.456, 6.276], [0.832, 7.863, 11.364], [9.792, 7.348, 11.642], [5.689, 4.797, 7.192], [6.888, 5.227, 14.437], [2.621, 10.382, 5.882], [6.006, 6.187, 7.964], [9.541, 4.578, 6.286], [8.461, 1.982, 6.792], [3.313, 6.974, 10.844], [5.591, 6.182, 9.52], [8.633, 8.115, 10.782], [9.264, 9.726, 7.066], [2.57, 4.831, 13.541], [7.756, 5.38, 15.825], [1.624, 3.633, 6.892], [0.18, 1.388, 12.62], [9.344, 0.507, 12.389], [5.227, 0.574, 5.63], [5.602, 6.292, 12.068], [0.638, 4.596, 6.027], [9.598, 3.824, 12.914], [5.017, 7.252, 7.243], [8.885, 9.963, 13.588], [2.295, 7.508, 12.01], [9.304, 4.631, 7.92], [4.519, 5.859, 5.094], [5.155, 7.275, 5.617], [0.322, 10.137, 7.111], [0.31, 2.655, 14.827], [2.916, 0.833, 14.405], [6.736, 7.377, 5.233], [4.456, 6.488, 15.558], [4.384, 8.617, 5.195], [4.37, 9.854, 7.741], [7.366, 4.284, 11.678], [9.606, 3.434, 10.347], [8.986, 4.365, 11.521], [8.979, 3.137, 5.77], [9.553, 7.464, 13.227], [10.008, 3.449, 8.805], [1.73, 3.612, 12.874], [9.576, 5.818, 11.185], [3.821, 2.981, 22.386], [2.14, 6.937, 19.6], [9.064, 1.57, 21.901], [3.823, 1.609, 23.86], [2.073, 4.099, 22.084], [5.363, 7.907, 18.025], [0.322, 2.984, 22.381], [5.604, 2.63, 18.269], [5.609, 1.301, 19.773], [4.28, 4.096, 16.715], [5.569, 1.57, 21.9], [3.818, 6.868, 23.831], [9.039, 2.513, 18.215], [0.626, 5.568, 19.471], [8.06, 3.832, 16.278], [2.076, 9.355, 22.072], [5.378, 6.781, 19.77], [1.987, 3.169, 18.595], [7.321, 4.429, 23.905], [3.651, 5.611, 20.045], [3.818, 4.426, 23.906], [0.324, 8.239, 22.352], [5.569, 5.577, 23.47], [9.07, 4.096, 22.089], [7.273, 0.066, 20.121], [3.827, 9.665, 23.89], [9.074, 0.314, 23.478], [0.252, 9.632, 17.736], [5.569, 4.097, 22.094], [0.323, 4.429, 23.899], [7.324, 8.235, 22.356], [3.949, 4.065, 18.696], [0.32, 6.869, 23.824], [5.567, 6.824, 21.878], [3.891, 2.693, 20.258], [9.309, 6.789, 19.758], [5.578, 9.353, 22.075], [2.073, 6.828, 21.874], [7.527, 8.768, 16.496], [2.344, 0.407, 17.792], [7.318, 1.611, 23.862], [0.325, 9.666, 23.89], [0.323, 1.61, 23.851], [8.992, 1.171, 19.824], [3.825, 8.236, 22.354], [7.318, 6.869, 23.833], [7.21, 3.89, 18.27], [3.812, 8.153, 20.103], [0.154, 2.685, 20.264], [10.249, 8.772, 15.887], [9.065, 6.825, 21.875], [7.328, 9.666, 23.896], [7.362, 2.672, 20.18], [8.83, 4.916, 19.096], [9.495, 7.882, 18.186], [2.073, 5.577, 23.463], [1.94, 8.38, 18.164], [7.318, 2.982, 22.387], [0.405, 0.242, 19.624], [7.287, 9.199, 18.44], [9.071, 5.576, 23.465], [0.406, 7.912, 20.338], [7.332, 7.705, 20.011], [5.576, 0.314, 23.479], [2.077, 1.572, 21.899], [3.741, 9.496, 18.249], [9.073, 9.354, 22.073], [2.076, 0.315, 23.476], [3.768, 0.222, 19.885], [2.095, 1.39, 19.683], [5.688, 7.996, 15.89], [0.058, 4.001, 16.9], [5.318, 0.086, 12.504], [5.972, 2.739, 13.66], [10.401, 6.899, 16.592], [0.09, 0.912, 16.672], [3.92, 9.124, 15.85], [6.884, 5.804, 17.094], [4.103, 4.492, 13.166], [5.856, 4.958, 19.28], [8.867, 10.374, 18.225], [5.986, 4.656, 12.969], [8.09, 1.503, 15.248], [3.954, 9.965, 14.084], [5.641, 10.395, 18.176], [6.829, 1.15, 13.877], [8.745, 8.303, 14.745], [2.995, 8.732, 12.889], [0.113, 3.908, 18.733], [6.906, 7.904, 14.298], [1.943, 1.326, 16.017], [9.548, 2.355, 16.18], [5.774, 10.377, 14.862], [2.811, 5.836, 17.702], [2.35, 4.965, 15.142], [8.961, 6.402, 15.533]]}, "structure_after_r2SCAN": {"cell_angstrom": [10.5, 10.5, 29.0], "elements": "Si O Si Si Si O O Si O O Si O O O O O Si O Si O O O O Si O Si Si O O O O Si O O O Si Si Si O O O Si Si Si Si O Si O O O O O O Si O O Si O O O O O O O O O Si O O Si O O Hf Hf O O O O Hf O Hf O O O O O O O Hf O O O O Hf Hf O O O Hf Hf O O Hf Hf O O O Hf O O O O O O O Hf Hf O Hf O O O O O O O O Hf O Hf O Hf Hf O O Hf O Hf O Hf O Hf Hf O O O Li O O O O O O Ta O Ta O Ta Ta O Ta O Li Ta O O O O", "tags": "000101000001100001110101011000110100001110110110101011000011010011101011212221211122111211212222122122212211221122212211112211121211211221221111111111111111111111111111", "positions_angstrom": [[4.517, 4.554, 6.085], [3.075, 4.313, 6.778], [4.161, 9.939, 6.102], [5.5, 10.119, 10.923], [8.043, 7.101, 6.168], [4.448, 0.546, 10.084], [4.951, 3.144, 5.428], [3.866, 0.668, 8.583], [1.1, 3.578, 8.445], [8.564, 9.489, 8.533], [5.426, 1.963, 6.445], [9.582, 10.433, 10.911], [8.029, 1.581, 12.267], [9.339, 2.092, 8.173], [1.422, 2.11, 6.338], [8.844, 5.83, 5.571], [1.598, 0.598, 6.918], [7.04, 10.263, 10.447], [0.441, 2.889, 13.21], [5.211, 8.58, 10.598], [9.036, 8.365, 6.23], [2.07, 6.236, 13.078], [6.899, 2.22, 7.011], [3.482, 5.307, 16.21], [2.257, 0.732, 8.397], [4.964, 7.015, 10.758], [8.457, 9.557, 10.126], [7.51, 6.721, 7.665], [4.508, 1.939, 7.799], [8.569, 0.456, 6.276], [0.949, 7.924, 11.47], [9.902, 7.419, 11.685], [5.689, 4.797, 7.192], [7.108, 5.253, 14.336], [2.621, 10.382, 5.882], [6.006, 6.187, 7.964], [9.541, 4.578, 6.286], [8.461, 1.982, 6.792], [3.353, 6.907, 10.936], [5.581, 6.163, 9.518], [8.758, 8.085, 10.73], [9.264, 9.726, 7.066], [2.654, 4.788, 13.478], [7.876, 5.488, 15.758], [1.624, 3.633, 6.892], [0.19, 1.395, 12.657], [9.314, 0.6, 12.348], [5.227, 0.574, 5.63], [5.723, 6.428, 12.063], [0.638, 4.596, 6.027], [9.644, 3.82, 12.935], [5.017, 7.252, 7.243], [8.723, 10.158, 13.609], [2.394, 7.499, 12.122], [9.304, 4.631, 7.92], [4.519, 5.859, 5.094], [5.155, 7.275, 5.617], [0.322, 10.137, 7.111], [0.496, 2.755, 14.812], [2.983, 0.721, 14.457], [6.736, 7.377, 5.233], [4.376, 6.425, 15.474], [4.384, 8.617, 5.195], [4.37, 9.854, 7.741], [7.45, 4.395, 11.605], [9.663, 3.486, 10.357], [9.075, 4.416, 11.542], [8.979, 3.137, 5.77], [9.562, 7.703, 13.233], [10.008, 3.449, 8.805], [1.793, 3.61, 12.745], [9.744, 5.855, 11.333], [3.975, 3.023, 22.414], [2.271, 7.007, 19.589], [9.218, 1.612, 21.929], [3.977, 1.651, 23.888], [2.228, 4.141, 22.112], [5.488, 7.942, 18.104], [0.476, 3.027, 22.409], [5.76, 2.653, 18.313], [5.736, 1.304, 19.801], [4.373, 4.058, 16.726], [5.724, 1.613, 21.928], [3.973, 6.911, 23.859], [9.236, 2.606, 18.25], [0.754, 5.633, 19.563], [8.215, 4.029, 16.418], [2.23, 9.398, 22.1], [5.514, 6.843, 19.821], [2.122, 3.2, 18.623], [7.476, 4.472, 23.933], [3.803, 5.671, 20.009], [3.972, 4.469, 23.934], [0.479, 8.281, 22.38], [5.724, 5.619, 23.498], [9.224, 4.138, 22.117], [7.448, 0.131, 20.144], [3.981, 9.707, 23.918], [9.228, 0.357, 23.506], [0.393, 9.768, 17.706], [5.723, 4.139, 22.122], [0.478, 4.472, 23.927], [7.478, 8.278, 22.384], [4.094, 4.109, 18.699], [0.475, 6.911, 23.852], [5.721, 6.866, 21.906], [4.042, 2.743, 20.277], [9.449, 6.874, 19.793], [5.733, 9.396, 22.103], [2.228, 6.871, 21.902], [7.582, 8.886, 16.485], [2.473, 0.451, 17.793], [7.473, 1.653, 23.89], [0.48, 9.709, 23.918], [0.477, 1.652, 23.879], [9.164, 1.228, 19.842], [3.98, 8.279, 22.382], [7.473, 6.912, 23.861], [7.383, 3.856, 18.389], [3.934, 8.197, 20.139], [0.301, 2.753, 20.297], [10.264, 8.944, 15.897], [9.22, 6.868, 21.903], [7.482, 9.708, 23.924], [7.533, 2.743, 20.199], [8.96, 5.028, 19.088], [9.558, 8.007, 18.232], [2.227, 5.619, 23.491], [2.063, 8.43, 18.146], [7.473, 3.025, 22.415], [0.544, 0.303, 19.636], [7.466, 9.26, 18.436], [9.225, 5.619, 23.493], [0.56, 7.985, 20.353], [7.479, 7.77, 20.056], [5.73, 0.357, 23.507], [2.231, 1.615, 21.927], [3.9, 9.54, 18.194], [9.228, 9.396, 22.101], [2.231, 0.357, 23.504], [3.902, 0.265, 19.88], [2.249, 1.433, 19.701], [5.806, 7.697, 16.004], [0.227, 4.138, 16.932], [5.367, 0.009, 12.503], [6.085, 2.87, 13.576], [10.442, 7.096, 16.583], [0.25, 1.077, 16.703], [4.215, 9.119, 15.953], [6.834, 6.082, 16.816], [4.182, 4.551, 13.02], [6.03, 5.073, 19.165], [9.003, 10.497, 18.201], [6.087, 4.751, 12.9], [8.274, 1.789, 15.203], [4.145, 9.956, 14.151], [5.789, 10.439, 18.228], [6.988, 1.316, 13.881], [8.727, 8.469, 14.766], [3.169, 8.663, 12.997], [0.282, 3.992, 18.769], [6.888, 7.993, 14.344], [2.133, 1.43, 16.008], [9.745, 2.533, 16.179], [5.811, 10.772, 14.876], [2.852, 5.786, 17.671], [2.449, 4.724, 15.09], [9.064, 6.542, 15.513]]}, "run_times": ["melt and quench of 2 cells with the learned potential PET-MAD, 64 runs (168 atoms): 2,199 to 11,601 s each on 4 vCPUs (AMD EPYC, Intel Xeon).", "r²SCAN relaxation, 127 runs (168 atoms): 124 to 690 s each on 16 vCPUs (AMD EPYC, Intel Xeon).", "HSE06 single point, 4 runs (168 atoms): 436 to 1,161 s each on 16 vCPUs (AMD EPYC, Intel Xeon)."]}